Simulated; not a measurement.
{"formula": "Nd2TeS2", "space_group": "P-3m1", "property": "lattice thermal conductivity", "of": {"temperature_K": 300}, "method": {"name": "the phonons' Boltzmann equation with three-phonon, four-phonon and isotope scattering, and wave-like tunnelling between branches, on forces from r²SCAN+rVV10", "program": "Our DFT code, phono3py 4.13 and FourPhonon 1.3, with our own scripts for the force constants", "known_error": "In our test of r²SCAN near 300 K on 44 crystals that are bonded in three dimensions, it lay typically 13% above single crystals' measured values and 50% above polycrystals', and one in ten was off by a factor of 2."}, "notes": ["The conductivity is a mean over directions, for the perfect lattice as it is at 0 K, whether or not that survives to this temperature.", "The force constants were fitted to the forces in 114 randomly displaced supercells, with Born charges found by perturbation theory in our DFT code with r²SCAN.", "The strongest bonds set the cubic forces' share, which says little of a loosely held atom.", "The carriers' medians are weighted by the heat that each mode carries, and that of the free path needn't be the product of the other two. These medians follow whichever modes still carry the heat, so more scattering can raise them.", "Branches are counted from the lowest at each wavevector.", "The phonons' mesh has 2,601 wavevectors, and a listed mode's share of the heat is that of all its equivalent wavevectors together. The modes nearest Γ also stand for the longer waves that the mesh misses, so their shares, and those of the lowest frequencies, depend on the mesh.", "Tunnelling between branches is in the conductivity, and is left out of the shares of the heat and of the medians.", "The grains' walls are taken to scatter every phonon. The values by axis within one grain include tunnelling.", "The 4f levels of Nd, which scatter phonons and hold heat in a real crystal, are left out.", "Wavevectors q are in the reciprocal axes of the conventional cell.", "Our tests of these vibrations against measurement had no crystal with a partly filled 4f shell in the core.", "The values leave out spin–orbit coupling.", "The remaining notes are on the crystal's structure and ground state.", "Nd is calculated as trivalent, with its 4f electrons held in the core, so their moment and levels are left out. Its PAW file is pslibrary's, regenerated with an added f projector that was set by agreement with VASP.", "The gap in r²SCAN+rVV10 is typically 20 to 30% too narrow, by our tests.", "The ground state's values with spin–orbit coupling are our DFT code's without it, plus the changes that VASP finds in r²SCAN, since our DFT code can't add it with our PAW files that hold 4f electrons in the core."], "values": {"conductivity_W_per_m_K": 4.0, "conductivity_by_axis_W_per_m_K": {"a": 3.8, "b": 3.8, "c": 4.5}, "isotopically_pure_conductivity_W_per_m_K": 4.1, "conductivity_in_100_nm_grains_W_per_m_K": 2.8, "conductivity_by_axis_within_one_100_nm_grain_W_per_m_K": {"a": 2.7, "b": 2.7, "c": 3.1}, "frequency_below_which_heat_is_carried_in_100_nm_grains_cm-1": {"50%": 61, "90%": 118}, "percent_of_heat_by_the_lowest_three_branches_in_100_nm_grains": 67, "lattice_thermal_diffusivity_mm2_per_s": 3.0, "isochoric_heat_capacity_MJ_per_m3_K": 1.36, "heat_carriers": {"median_free_path_nm": 27, "median_speed_km_per_s": 2.0, "median_lifetime_ps": 13, "percent_of_heat_capacity_that_carries_half_the_heat": 2.4}, "frequency_below_which_heat_is_carried_cm-1": {"50%": 52, "90%": 100}, "percent_of_heat_by_frequency_cm-1": {"0 to 20": 10, "20 to 40": 27, "40 to 60": 23, "60 to 80": 21, "80 to 100": 8, "100 to 120": 3, "120 to 140": 2, "over 140": 5}, "percent_of_heat_by_branch": {"1": 21, "2": 28, "3": 27, "4": 7, "5": 6, "6": 2, "7 to 15": 10}, "modes_that_carry_the_most_heat": [{"branch": 3, "at": "q = (1/17, 0, 0)", "equivalent_wavevectors": 6, "frequency_cm-1": 20, "speed_km_per_s": 4.1, "lifetime_ps": 76, "percent_of_heat": 3.9}, {"branch": 1, "at": "q = (1/17, 0, 0)", "equivalent_wavevectors": 6, "frequency_cm-1": 9, "speed_km_per_s": 1.9, "lifetime_ps": 170, "percent_of_heat": 1.8}, {"branch": 3, "at": "q = (0, 0, 1/9)", "equivalent_wavevectors": 2, "frequency_cm-1": 19, "speed_km_per_s": 3.9, "lifetime_ps": 100, "percent_of_heat": 1.8}, {"branch": 2, "at": "q = (0, 1/17, 1/9)", "equivalent_wavevectors": 6, "frequency_cm-1": 17, "speed_km_per_s": 2.5, "lifetime_ps": 110, "percent_of_heat": 1.7}, {"branch": 3, "at": "q = (1/17, 0, 1/9)", "equivalent_wavevectors": 6, "frequency_cm-1": 31, "speed_km_per_s": 4.3, "lifetime_ps": 34, "percent_of_heat": 1.7}, {"branch": 1, "at": "q = (0, 1/17, 1/9)", "equivalent_wavevectors": 6, "frequency_cm-1": 13, "speed_km_per_s": 2.0, "lifetime_ps": 150, "percent_of_heat": 1.7}, {"branch": 1, "at": "q = (0, 2/17, 1/9)", "equivalent_wavevectors": 6, "frequency_cm-1": 23, "speed_km_per_s": 2.1, "lifetime_ps": 180, "percent_of_heat": 1.6}, {"branch": 2, "at": "q = (1/17, 1/17, 1/9)", "equivalent_wavevectors": 12, "frequency_cm-1": 21, "speed_km_per_s": 2.4, "lifetime_ps": 51, "percent_of_heat": 1.3}], "heat_capacity_weighted_anharmonic_linewidth_percent_of_frequency": 1.4, "cubic_forces_at_classical_thermal_displacements_percent_of_harmonic": 19, "four_phonon_percent_of_heat_carrying_phonons_scattering": 10, "tunnelling_percent_of_conductivity": 2}, "structure": {"cell": {"a": 4.629, "c": 7.744}, "sites": [["Nd", "2d", "1/3", "2/3", 0.2662], ["Te", "1a", 0, 0, 0], ["S", "2d", "1/3", "2/3", 0.6353]], "relaxed_in": "r²SCAN+rVV10", "starting_structure": "a measured one from the Crystallography Open Database"}, "ground_state": {"method": "r²SCAN+rVV10", "program": "our DFT code", "energy_above_hull_meV_per_atom": 2, "magnetic_order_without_4f_moments": "none"}, "notes_on_the_results": {"notes": ["The conductivity would be 13% higher without four-phonon scattering, and 2% lower in the relaxation-time approximation.", "Our own correction for the longest sound waves, which phono3py's mesh samples poorly, gives 7% of the conductivity.", "By the fitted force constants, the lowest optical mode at Γ is 76 cm⁻¹, moving the atoms mostly perpendicular to c, with 91% of its kinetic energy on Nd; and the lowest mode of the waves that double the cell, at A, is 49 cm⁻¹, moving the atoms mostly perpendicular to c, with 84% of its kinetic energy on Nd and 16% on S. A mode can be low because its atoms are heavy, so these shares needn't show which atom is held most loosely.", "A separate calculation of its harmonic spectrum, by frozen waves, found no imaginary mode at its own wavevectors."]}, "run_times": {"this_property": ["Drawing of randomly displaced supercells: 1 s on 4 vCPUs (AMD EPYC).", "Our DFT code, r²SCAN+rVV10 single point, 58 runs: from 6 s (25 atoms, 12 k-points) to 20 s (30 atoms, 18 k-points) on 16 vCPUs (AMD EPYC), summing to 11 min.", "Our DFT code, r²SCAN+rVV10 single point, 60 runs: from 13 s (20 atoms, 2×2×2 k-mesh) to 29 s (20 atoms, 16 k-points) on 4 vCPUs (AMD EPYC), summing to 19 min.", "Our DFT code, r²SCAN DFPT permittivity and Born charges with their ground state (5 atoms, 144 k-points, 144-point k-mesh for the field's response in a reduced basis, 864-point k-mesh for the sum of the electric susceptibility): 1.8 min on 4 vCPUs (AMD EPYC).", "phono3py and FourPhonon, phonon Boltzmann transport with three-phonon scattering and randomly sampled four-phonon processes, after a fit of force constants to given forces (5 atoms, 2,601 three-phonon q-points): 2.9 min on 16 vCPUs (Intel Xeon).", "Together these used 5.2 vCPU-hours."]}}